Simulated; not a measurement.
{"formula": "CoFeO(PO4)", "space_group": "Pnma", "property": "relaxed structure and formation energy", "method": {"name": "r²SCAN+U (U = 2.3 eV on Co and 2.5 eV on Fe)", "program": "dft", "known_error": "On oxides and halides with a U in our tests, it missed measured formation enthalpies by 0.03 eV per atom and volumes by 1% on average. Its competing phases and elements may have used one too. Put on one zero, their energies agreed within 0.13 meV per atom in nine of ten, but about one magnetic run in fifty ended in another state."}, "notes": ["A learned potential took the relaxation's first steps, and DFT finished it. No distortion of lower symmetry was looked for, except any that an order of spins or orbitals brings, so the crystal may be unstable against one.", "The hull is built from a list of measured and predicted phases of these elements, in the same method. Most of those were relaxed by a learned potential and then loosely by DFT, which in a few left the potential's cell as it was.", "The energies of the metals with a U, and of O₂, F₂ and Cl₂, each have a shift that is fitted to measured formation enthalpies.", "A label such as O1 counts that element's sites, in the structure's order.", "The formation energy is relative to Co's fitted energy, Fe's fitted energy, black P (measured enthalpies usually start from red P or else from white P, which lies higher) and O₂'s fitted energy.", "Our list of phases has no other structure of this formula, so none was compared.", "In our tests on oxides, the gap in r²SCAN with a U missed measured ones by 0.5 eV on average, and was about as often too wide as too narrow.", "r²SCAN+U can choose the wrong magnetic order, or give one to a crystal that really has none."], "caution": "Some of these results are doubtful; see the notes after them.", "structure": {"cell": {"a": 7.251, "b": 6.474, "c": 7.474}, "sites": [["Co", "4a", 0, 0, 0], ["Fe", "4c", 0.1486, 0.25, 0.2879], ["P", "4c", 0.3751, 0.25, 0.8625], ["O", "4c", 0.0489, 0.25, 0.5248], ["O", "4c", 0.201, 0.25, 0.9821], ["O", "4c", 0.4002, 0.25, 0.3527], ["O", "8d", 0.1299, 0.5587, 0.2398]], "relaxed_in": "r²SCAN+U (U = 2.3 eV on Co and 2.5 eV on Fe)", "before_relaxation": {"source": "a measured one from the Crystallography Open Database", "space_group": "Pnma", "cell": {"a": 7.255, "b": 6.447, "c": 7.457}, "sites": [["Co", "4a", 0, 0, 0], ["Fe", "4c", 0.1502, 0.25, 0.2888], ["P", "4c", 0.376, 0.25, 0.8641], ["O", "4c", 0.0503, 0.25, 0.5243], ["O", "4c", 0.2036, 0.25, 0.9842], ["O", "4c", 0.4001, 0.25, 0.353], ["O", "8d", 0.1313, 0.5582, 0.2418]]}}, "values": {"formation_energy_eV_per_atom": -2.024, "energy_above_hull_meV_per_atom": 0, "band_gap_eV": 2.32, "gap_is_direct": false, "least_direct_gap_eV": 2.35, "density_g_per_cm3": 4.27, "volume_Å3_per_atom": 10.97, "magnetic_order": "antiferromagnetic", "kind_of_order_is_decided_in_this_method": true, "net_moment_μB_per_formula_unit": 0.0, "dimensions_of_bonding": 3, "is_polar": false, "nearest_neighbours_Å": {"P–O": 1.52, "Fe–O": 1.89, "Co–O": 2.06}, "neighbours": {"Co": "6 O (2 at 2.06, 2 at 2.09 and 2 at 2.18 Å) [CoO₆ octahedron, angles 72 to 108°]", "Fe": "6 O at 1.89 to 2.32 Å [FeO₆ octahedron, uneven bonds, angles 69 to 98°]", "P": "4 O (1 at 1.52, 2 at 1.54 and 1 at 1.55 Å)", "O1": "1 P at 1.52 Å and 1 Fe at 1.91 Å (P–O–Fe 146°)", "O2": "1 P at 1.55 Å, 2 Co at 2.18 Å and 1 Fe at 2.32 Å", "O3": "2 Fe at 1.89 and 2.09 Å and 2 Co at 2.09 Å", "O4": "1 P at 1.54 Å, 1 Fe at 2.04 Å and 1 Co at 2.06 Å"}, "shortest_distances_of_other_pairs_Å": {"Co–Fe": 2.9, "Co–Co": 3.24, "Fe–Fe": 3.67}, "lowest_mixture_of_other_formulas": [{"formula": "Co3(PO4)2", "space_group": "P2_1/c", "share_of_atoms": 0.406, "formation_energy_eV_per_atom": -2.041, "structure_is_from": "the Materials Project"}, {"formula": "Co3Fe4(PO4)6", "space_group": "P-1", "share_of_atoms": 0.385, "formation_energy_eV_per_atom": -2.156, "structure_is_from": "the Materials Project"}, {"formula": "Fe2O3", "space_group": "R-3c", "share_of_atoms": 0.208, "formation_energy_eV_per_atom": -1.703, "structure_is_from": "the Materials Project"}], "energy_above_that_mixture_meV_per_atom": -9}, "measured": ["Measured at an unlisted temperature: a = 7.255 Å, b = 6.447 Å and c = 7.457 Å (The European Physical Journal B 22, 429, 2001; COD 1525963). The relaxed volume is 0.6% larger. In the measured cell, the relaxed fractional coordinates put every atom within 0.03 Å of its measured place.", "Measured: volume 10.90 Å³/atom (diffraction)."], "notes_on_the_results": {"notes": ["Through its 6 O, Co shares faces with 2 Fe, edges with 2 Co, and corners with 2 Fe and 4 P. Through its 6 O, Fe shares faces with 2 Co, and corners with 2 Co, 2 Fe (Fe–O–Fe 135°) and 4 P. Through its 4 O, P shares corners with 4 Co and 4 Fe.", "The relaxed crystal is itself among the listed phases, one from the Materials Project, and the Materials Project or the COD lists a sample in its space group.", "Occupations of the d shells' natural orbitals, out of 1 for each spin, with U = 2.3 eV on Co and 2.5 eV on Fe: Co, majority 1.00 × 3, 0.99 × 2 and minority 0.99, 0.98, 0.15, 0.09, 0.03; Fe, majority 1.00 × 3, 0.99 × 2 and minority 0.27, 0.18, 0.13, 0.12, 0.07.", "The electrons with a U may settle in several states, and this is the lowest that a search found in this cell.", "The band gap is indirect, from Γ to a point near k = (0.5, 0.27, 0.5). The least direct gap lies at Γ. Here k is in the reciprocal axes of the conventional cell."]}, "run_times": {"relaxation_and_ground_state": ["The learned potential PET-OMat, first guess at the structure, which DFT may not use (32 atoms): 12 s on 4 vCPUs (AMD EPYC).", "r²SCAN+U single point, 10 runs (32 atoms): from 14 s (36 k-points, light settings) to 69 s (36 k-points, spin-polarised) on 4 vCPUs (AMD EPYC), summing to 7.2 min.", "r²SCAN+U single point, 37 runs (spin-polarised): from 10 s (32 atoms, 3×3×3 k-mesh, light settings) to 44 s (32 atoms, 120 k-points) on 16 vCPUs (AMD EPYC), summing to 16 min.", "r²SCAN+U search for the lowest filling of the orbitals, 2 runs (32 atoms, 8 k-points, spin-polarised, light settings): 41 s to 7.8 min each on 4 vCPUs (AMD EPYC).", "r²SCAN+U relaxation, 2 runs (32 atoms, 36 k-points, spin-polarised, 6 steps): 30 to 40 s each on 16 vCPUs (AMD EPYC).", "r²SCAN+U single point with band energies, 2 runs (32 atoms, 120 k-points, spin-polarised): 46 s (bands at 45 k-points) and 51 s (bands at 75 k-points) on 16 vCPUs (AMD EPYC).", "Together these used 6.0 vCPU-hours."]}}